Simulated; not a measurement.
{"formula": "BaV2SiO8", "space_group": "C2/m", "property": "relaxed structure and formation energy", "method": {"name": "r²SCAN", "program": "dft", "known_error": "On oxides and halides in our tests, it missed measured formation enthalpies by 0.07 eV per atom and volumes by 1% on average. Its competing phases and elements may have used any of our builds. Put on one zero, their energies agreed within 0.13 meV per atom in nine of ten, but about one magnetic run in fifty ended in another state."}, "notes": ["The hull is built from a list of measured and predicted phases of these elements, in the same method. Most of those were relaxed by a learned potential and then loosely by DFT, which in a few left the potential's cell as it was.", "In our tests the cohesive energies of 22 transition metals missed by 0.4 eV per atom on average, and a compound carries its elements' errors in proportion.", "A label such as O1 counts that element's sites, in the structure's order.", "The formation energy is relative to bcc Ba, bcc V, diamond Si and O₂ molecules.", "Our list of phases has no other structure of this formula, so none was compared.", "In our tests on thirteen oxides of pentavalent V, the gap in r²SCAN was from 13% narrower than the measured one to 30% wider, and more often wider."], "values": {"formation_energy_eV_per_atom": -2.852, "energy_above_hull_meV_per_atom": 35, "cohesive_energy_eV_per_atom": 6.08, "band_gap_eV": 3.41, "gap_is_direct": false, "least_direct_gap_eV": 3.44, "density_g_per_cm3": 3.88, "volume_Å3_per_atom": 14.11, "magnetic_order": "none", "dimensions_of_bonding": 3, "is_polar": false, "nearest_neighbours_Å": {"V–O": 1.66, "Si–O": 1.76, "Ba–O": 2.77}, "neighbours": {"Ba": "10 O (4 at 2.77, 2 at 2.84 and 4 at 3.13 Å)", "V": "4 O (1 at 1.66, 1 at 1.68 and 2 at 1.74 Å) [VO₄ tetrahedron]", "Si": "6 O (2 at 1.76 and 4 at 1.78 Å) [SiO₆ octahedron]", "O1": "1 V at 1.68 Å and 1 Si at 1.76 Å (V–O–Si 153°)", "O2": "1 V at 1.66 Å and 3 Ba (1 at 2.84 and 2 at 3.13 Å)", "O3": "1 V at 1.74 Å, 1 Si at 1.78 Å (V–O–Si 138°) and 1 Ba at 2.77 Å"}, "shortest_distances_of_other_pairs_Å": {"V–Si": 3.29, "Ba–V": 3.64, "Ba–Si": 3.74, "V–V": 3.83}, "lowest_mixture_of_other_formulas": [{"formula": "BaV2O6", "space_group": "C222", "share_of_atoms": 0.75, "formation_energy_eV_per_atom": -2.843, "structure_is_from": "the Materials Project"}, {"formula": "SiO2", "space_group": "P3_221", "share_of_atoms": 0.25, "formation_energy_eV_per_atom": -3.021, "structure_is_from": "the Materials Project"}], "energy_above_that_mixture_meV_per_atom": 35}, "structure": {"cell": {"a": 8.482, "b": 5.352, "c": 7.475, "beta": 93.79}, "sites": [["Ba", "2a", 0, 0, 0], ["V", "4i", 0.3666, 0, 0.6966], ["Si", "2c", 0, 0, 0.5], ["O", "4i", 0.2053, 0, 0.5529], ["O", "4i", 0.3201, 0, 0.9088], ["O", "8j", 0.0219, 0.2308, 0.332]], "relaxed_in": "r²SCAN", "before_relaxation": {"source": "a calculated one from the Open Quantum Materials Database", "space_group": "C2/m", "cell": {"a": 8.103, "b": 5.304, "c": 7.487, "beta": 95.12}, "sites": [["Ba", "2a", 0, 0, 0], ["V", "4i", 0.3751, 0, 0.6952], ["Si", "2c", 0, 0, 0.5], ["O", "4i", 0.2165, 0, 0.5292], ["O", "4i", 0.3211, 0, 0.9078], ["O", "8j", 0.0032, 0.2299, 0.3262]]}}, "notes_on_the_results": {"notes": ["DFT reaches this structure both by itself and after a learned potential has taken the relaxation's first steps. No distortion of lower symmetry was looked for, except any that an order of spins or orbitals brings, so the crystal may be unstable against one.", "Through its 10 O, Ba shares edges with 6 Ba, 4 V and 2 Si, and corners with 2 V. Through its 4 O, V shares edges with 2 Ba, and corners with 1 Ba and 3 Si. Through its 6 O, Si shares edges with 2 Ba, and corners with 6 V.", "No moments survive from a start with parallel spins.", "The band gap is indirect, from the zone-boundary point k = (0, 0, 0.5) to Γ. The least direct gap lies at Γ. Here k is in the reciprocal axes of the conventional cell."]}, "run_times": {"relaxation_and_ground_state": ["The learned potential PET-OMat, first guess at the structure, which DFT may not use (12 atoms): 9 s on 4 vCPUs (AMD EPYC).", "r²SCAN single point, 3 runs (12 atoms): from 11 s (63 k-points, spin-polarised) to 16 s (240 k-points) on 4 vCPUs (AMD EPYC), summing to 40 s.", "r²SCAN relaxation, 2 runs (12 atoms, 48 k-points, 7 steps): 14 to 15 s each on 4 vCPUs (AMD EPYC).", "r²SCAN single point with band energies (12 atoms, 63 k-points, bands at 113 k-points): 6 s on 16 vCPUs (AMD EPYC).", "r²SCAN single point with band energies (12 atoms, 63 k-points, bands at 21 k-points): 10 s on 4 vCPUs (AMD EPYC).", "Together these used 7.5 vCPU-minutes."]}}